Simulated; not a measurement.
{"material": "amorphous Al₀.₈Ca₀.₂O₁.₂N₀.₁₃ on GaN", "family": "amorphous insulators on GaN and silicon carbide", "design": {"channel": "GaN", "host": "Al", "guest": "Ca", "share": 0.2, "nitrogen": 0.1}, "what": "one periodic stack of amorphous Al₀.₈Ca₀.₂O₁.₂N₀.₁₃ and GaN(0001), with two interfaces", "formula": "Al44Ca11Ga120H18N128O74", "method": "Quenched from the melt with the learned potential PET-MAD, and partly relaxed in r²SCAN with the channel's inner planes held. The barriers use this stack's line-up, HSE06 edges for the channel, and dielectric-dependent PBE0 edges for the vibrating glass. The channel is two mirrored halves, whose backs are capped with hydrogen and face each other across a gap.", "check_against_measurements": {"summary": "Barriers for holes were compared with 18 photoemission values from three groups, mostly of simple oxides on GaN. A change of insulator within one group's values was 0.63 eV off, against 1.03 eV for predicting no change, but among the metal oxides alone it was hardly better than predicting no change. Barriers for electrons failed the same check (1.6 eV off, no better than no change), and oxynitrides, the interface's own dipole and the other properties are unchecked.", "properties": {"barrier for holes": {"bar": "missed, with an error in a change of 0.63 eV, where 0.5 was allowed and predicting no change gives 1.03", "least_change_taken_as_resolved": "0.65 eV"}}, "failed": {"barrier for electrons": "an error in a change of 1.63 eV, against a bar of 0.50 and 1.60 for predicting no change"}}, "known_limit": "Against 12 measured cases on GaN and SiC, ten of this method's conduction edges were within about 0.8 eV, as often high as low. MgO's was about 3 eV too low, and that of an oxide of Al and Ti 1.5 eV too high. So a change in the barrier for electrons between insulators was no better than predicting none.", "caveats": ["By our own rule, a cell is partly crystallised if its cations' strongest Bragg peak is over half a perfect crystal's. Glassy ones have 0.15 to 0.4 of it, and some lie between.", "The hybrid's gaps of these glasses can miss those of real films by about 2 eV either way. Silica's is 9.9 eV against a measured 8.9 (Afanas'ev and Stesmans, 2000), and MgO's barriers on GaN are 2.3 eV for holes and 0.1 for electrons, against a measured 1.2 and 2.8 (Supardan and colleagues, 2019)."], "against_photoemission": "This very pair wasn't compared. In the check's Al₂O₃ on GaN, the insulator's conduction edge over the channel's valence edge is 0.13 eV above the median of 3 series of measurements (whose values span 0.8 eV), and the barrier for holes is within 0.1 eV of the median of 2 series of measurements (whose values span 0.8 eV). Nitrogen moves the valence edge, and this design may miss by another amount.", "quench_ps": 13.8, "partly_crystallised": false, "strongest_bragg_peak_of_the_cations": 0.211, "barriers_ev": {"electrons": 2.346, "holes": 0.627}, "r2scan_gap_at_one_k_point_ev": 1.361, "largest_force_left_ev_angstrom": 0.119, "structure_from_learned_potential": {"lattice_angstrom": [[9.567, 5.524, 0.0], [-9.567, 5.524, 0.0], [0.0, 0.0, 48.558]], "sites_fractional": [["Ga", 0.0058, 0.4999, 0.5768], ["Ga", 0.1661, 0.8329, 0.5803], ["Ga", 0.0057, 0.9986, 0.5783], ["Ga", 0.1781, 0.3306, 0.5749], ["Ga", 0.337, 0.6725, 0.5786], ["Ga", 0.3383, 0.163, 0.5783], ["Ga", 0.5026, 0.5034, 0.5801], ["Ga", 0.6813, 0.832, 0.5753], ["Ga", 0.5064, 0.0002, 0.5764], ["Ga", 0.6701, 0.334, 0.5752], ["Ga", 0.8372, 0.6555, 0.575], ["Ga", 0.8459, 0.1748, 0.5793], ["N", 0.1703, 0.669, 0.5649], ["N", 0.3356, 0.9947, 0.5647], ["N", 0.172, 0.1608, 0.5641], ["N", 0.3401, 0.507, 0.5654], ["N", 0.5094, 0.8325, 0.5657], ["N", 0.5001, 0.3367, 0.5651], ["N", 0.6686, 0.6583, 0.5637], ["N", 0.8422, 0.0067, 0.565], ["N", 0.6747, 0.1659, 0.5645], ["N", 0.8396, 0.4926, 0.5625], ["N", 0.0019, 0.8312, 0.5642], ["N", 0.0106, 0.3358, 0.5643], ["Ga", 0.167, 0.6676, 0.5246], ["Ga", 0.3326, 0.9988, 0.5246], ["Ga", 0.1671, 0.1648, 0.524], ["Ga", 0.3352, 0.5019, 0.5245], ["Ga", 0.5008, 0.833, 0.5245], ["Ga", 0.4991, 0.3342, 0.5246], ["Ga", 0.666, 0.6643, 0.5238], ["Ga", 0.8354, 0.0021, 0.5245], ["Ga", 0.6683, 0.1663, 0.5242], ["Ga", 0.8344, 0.4991, 0.5231], ["Ga", 0.0011, 0.8337, 0.5244], ["Ga", 0.0006, 0.3335, 0.5241], ["N", 0.0, 0.5, 0.5111], ["N", 0.1667, 0.8333, 0.5111], ["N", 0.0, 0.0, 0.5111], ["N", 0.1667, 0.3333, 0.5111], ["N", 0.3333, 0.6667, 0.5111], ["N", 0.3333, 0.1667, 0.5111], ["N", 0.5, 0.5, 0.5111], ["N", 0.6667, 0.8333, 0.5111], ["N", 0.5, 0.0, 0.5111], ["N", 0.6667, 0.3333, 0.5111], ["N", 0.8333, 0.6667, 0.5111], ["N", 0.8333, 0.1667, 0.5111], ["Ga", 0.0, 0.5, 0.4708], ["Ga", 0.1667, 0.8333, 0.4708], ["Ga", 0.0, 0.0, 0.4708], ["Ga", 0.1667, 0.3333, 0.4708], ["Ga", 0.3333, 0.6667, 0.4708], ["Ga", 0.3333, 0.1667, 0.4708], ["Ga", 0.5, 0.5, 0.4708], ["Ga", 0.6667, 0.8333, 0.4708], ["Ga", 0.5, 0.0, 0.4708], ["Ga", 0.6667, 0.3333, 0.4708], ["Ga", 0.8333, 0.6667, 0.4708], ["Ga", 0.8333, 0.1667, 0.4708], ["N", 0.1667, 0.6667, 0.4577], ["N", 0.3333, 1.0, 0.4577], ["N", 0.1667, 0.1667, 0.4577], ["N", 0.3333, 0.5, 0.4577], ["N", 0.5, 0.8333, 0.4577], ["N", 0.5, 0.3333, 0.4577], ["N", 0.6667, 0.6667, 0.4577], ["N", 0.8333, 1.0, 0.4577], ["N", 0.6667, 0.1667, 0.4577], ["N", 0.8333, 0.5, 0.4577], ["N", 0.0, 0.8333, 0.4577], ["N", 1.0, 0.3333, 0.4577], ["Ga", 0.1667, 0.6667, 0.4174], ["Ga", 0.3333, 1.0, 0.4174], ["Ga", 0.1667, 0.1667, 0.4174], ["Ga", 0.3333, 0.5, 0.4174], ["Ga", 0.5, 0.8333, 0.4174], ["Ga", 0.5, 0.3333, 0.4174], ["Ga", 0.6667, 0.6667, 0.4174], ["Ga", 0.8333, 1.0, 0.4174], ["Ga", 0.6667, 0.1667, 0.4174], ["Ga", 0.8333, 0.5, 0.4174], ["Ga", 0.0, 0.8333, 0.4174], ["Ga", 1.0, 0.3333, 0.4174], ["N", 0.0, 0.5, 0.4042], ["N", 0.1667, 0.8333, 0.4042], ["N", 0.0, 0.0, 0.4042], ["N", 0.1667, 0.3333, 0.4042], ["N", 0.3333, 0.6667, 0.4042], ["N", 0.3333, 0.1667, 0.4042], ["N", 0.5, 0.5, 0.4042], ["N", 0.6667, 0.8333, 0.4042], ["N", 0.5, 0.0, 0.4042], ["N", 0.6667, 0.3333, 0.4042], ["N", 0.8333, 0.6667, 0.4042], ["N", 0.8333, 0.1667, 0.4042], ["Ga", 0.0, 0.5, 0.3639], ["Ga", 0.1667, 0.8333, 0.3639], ["Ga", 0.0, 0.0, 0.3639], ["Ga", 0.1667, 0.3333, 0.3639], ["Ga", 0.3333, 0.6667, 0.3639], ["Ga", 0.3333, 0.1667, 0.3639], ["Ga", 0.5, 0.5, 0.3639], ["Ga", 0.6667, 0.8333, 0.3639], ["Ga", 0.5, 0.0, 0.3639], ["Ga", 0.6667, 0.3333, 0.3639], ["Ga", 0.8333, 0.6667, 0.3639], ["Ga", 0.8333, 0.1667, 0.3639], ["N", 0.1667, 0.6667, 0.3507], ["N", 0.3333, 1.0, 0.3507], ["N", 0.1667, 0.1667, 0.3507], ["N", 0.3333, 0.5, 0.3507], ["N", 0.5, 0.8333, 0.3507], ["N", 0.5, 0.3333, 0.3507], ["N", 0.6667, 0.6667, 0.3507], ["N", 0.8333, 1.0, 0.3507], ["N", 0.6667, 0.1667, 0.3507], ["N", 0.8333, 0.5, 0.3507], ["N", 0.0, 0.8333, 0.3507], ["N", 1.0, 0.3333, 0.3507], ["H", 0.3333, 1.0, 0.3297], ["H", 0.1667, 0.1667, 0.3297], ["H", 0.3333, 0.5, 0.3297], ["H", 0.5, 0.8333, 0.3297], ["H", 0.6667, 0.6667, 0.3297], ["H", 0.6667, 0.1667, 0.3297], ["H", 0.8333, 0.5, 0.3297], ["H", 0.0, 0.8333, 0.3297], ["H", 1.0, 0.3333, 0.3297], ["Ga", 0.0052, 0.5036, 0.9971], ["Ga", 0.1627, 0.8354, 0.0035], ["Ga", 0.0033, 0.0078, 1.0], ["Ga", 0.1686, 0.3423, 0.0014], ["Ga", 0.332, 0.6727, 0.0022], ["Ga", 0.3362, 0.1737, 0.0018], ["Ga", 0.5082, 0.5042, 0.001], ["Ga", 0.6591, 0.8334, 0.9977], ["Ga", 0.4996, 0.0031, 0.0043], ["Ga", 0.6661, 0.3347, 0.0004], ["Ga", 0.8388, 0.6768, 0.9992], ["Ga", 0.8312, 0.1696, 0.9977], ["N", 0.1629, 0.6684, 0.0148], ["N", 0.3312, 0.0046, 0.0144], ["N", 0.1677, 0.1735, 0.0137], ["N", 0.3399, 0.5068, 0.0128], ["N", 0.501, 0.8363, 0.0145], ["N", 0.503, 0.337, 0.0147], ["N", 0.6718, 0.6745, 0.0129], ["N", 0.8308, 0.0007, 0.0106], ["N", 0.6686, 0.1706, 0.0141], ["N", 0.836, 0.5055, 0.0104], ["N", 0.999, 0.8403, 0.0139], ["N", 0.9971, 0.3335, 0.0127], ["Ga", 0.1653, 0.6657, 0.0542], ["Ga", 0.333, 0.0009, 0.0545], ["Ga", 0.1665, 0.1673, 0.0538], ["Ga", 0.3345, 0.5006, 0.0536], ["Ga", 0.5009, 0.8331, 0.0542], ["Ga", 0.5008, 0.3338, 0.0542], ["Ga", 0.6679, 0.6684, 0.0532], ["Ga", 0.8325, 0.0001, 0.0523], ["Ga", 0.6683, 0.168, 0.0539], ["Ga", 0.8346, 0.5012, 0.0523], ["Ga", 0.9991, 0.8341, 0.054], ["Ga", 0.9988, 0.3331, 0.053], ["N", 0.0, 0.5, 0.0667], ["N", 0.1667, 0.8333, 0.0667], ["N", 0.0, 0.0, 0.0667], ["N", 0.1667, 0.3333, 0.0667], ["N", 0.3333, 0.6667, 0.0667], ["N", 0.3333, 0.1667, 0.0667], ["N", 0.5, 0.5, 0.0667], ["N", 0.6667, 0.8333, 0.0667], ["N", 0.5, 0.0, 0.0667], ["N", 0.6667, 0.3333, 0.0667], ["N", 0.8333, 0.6667, 0.0667], ["N", 0.8333, 0.1667, 0.0667], ["Ga", 0.0, 0.5, 0.107], ["Ga", 0.1667, 0.8333, 0.107], ["Ga", 0.0, 0.0, 0.107], ["Ga", 0.1667, 0.3333, 0.107], ["Ga", 0.3333, 0.6667, 0.107], ["Ga", 0.3333, 0.1667, 0.107], ["Ga", 0.5, 0.5, 0.107], ["Ga", 0.6667, 0.8333, 0.107], ["Ga", 0.5, 0.0, 0.107], ["Ga", 0.6667, 0.3333, 0.107], ["Ga", 0.8333, 0.6667, 0.107], ["Ga", 0.8333, 0.1667, 0.107], ["N", 0.1667, 0.6667, 0.1202], ["N", 0.3333, 1.0, 0.1202], ["N", 0.1667, 0.1667, 0.1202], ["N", 0.3333, 0.5, 0.1202], ["N", 0.5, 0.8333, 0.1202], ["N", 0.5, 0.3333, 0.1202], ["N", 0.6667, 0.6667, 0.1202], ["N", 0.8333, 1.0, 0.1202], ["N", 0.6667, 0.1667, 0.1202], ["N", 0.8333, 0.5, 0.1202], ["N", 0.0, 0.8333, 0.1202], ["N", 1.0, 0.3333, 0.1202], ["Ga", 0.1667, 0.6667, 0.1605], ["Ga", 0.3333, 1.0, 0.1605], ["Ga", 0.1667, 0.1667, 0.1605], ["Ga", 0.3333, 0.5, 0.1605], ["Ga", 0.5, 0.8333, 0.1605], ["Ga", 0.5, 0.3333, 0.1605], ["Ga", 0.6667, 0.6667, 0.1605], ["Ga", 0.8333, 1.0, 0.1605], ["Ga", 0.6667, 0.1667, 0.1605], ["Ga", 0.8333, 0.5, 0.1605], ["Ga", 0.0, 0.8333, 0.1605], ["Ga", 1.0, 0.3333, 0.1605], ["N", 0.0, 0.5, 0.1736], ["N", 0.1667, 0.8333, 0.1736], ["N", 0.0, 0.0, 0.1736], ["N", 0.1667, 0.3333, 0.1736], ["N", 0.3333, 0.6667, 0.1736], ["N", 0.3333, 0.1667, 0.1736], ["N", 0.5, 0.5, 0.1736], ["N", 0.6667, 0.8333, 0.1736], ["N", 0.5, 0.0, 0.1736], ["N", 0.6667, 0.3333, 0.1736], ["N", 0.8333, 0.6667, 0.1736], ["N", 0.8333, 0.1667, 0.1736], ["Ga", 0.0, 0.5, 0.2139], ["Ga", 0.1667, 0.8333, 0.2139], ["Ga", 0.0, 0.0, 0.2139], ["Ga", 0.1667, 0.3333, 0.2139], ["Ga", 0.3333, 0.6667, 0.2139], ["Ga", 0.3333, 0.1667, 0.2139], ["Ga", 0.5, 0.5, 0.2139], ["Ga", 0.6667, 0.8333, 0.2139], ["Ga", 0.5, 0.0, 0.2139], ["Ga", 0.6667, 0.3333, 0.2139], ["Ga", 0.8333, 0.6667, 0.2139], ["Ga", 0.8333, 0.1667, 0.2139], ["N", 0.1667, 0.6667, 0.2271], ["N", 0.3333, 1.0, 0.2271], ["N", 0.1667, 0.1667, 0.2271], ["N", 0.3333, 0.5, 0.2271], ["N", 0.5, 0.8333, 0.2271], ["N", 0.5, 0.3333, 0.2271], ["N", 0.6667, 0.6667, 0.2271], ["N", 0.8333, 1.0, 0.2271], ["N", 0.6667, 0.1667, 0.2271], ["N", 0.8333, 0.5, 0.2271], ["N", 0.0, 0.8333, 0.2271], ["N", 1.0, 0.3333, 0.2271], ["H", 0.3333, 1.0, 0.2481], ["H", 0.1667, 0.1667, 0.2481], ["H", 0.3333, 0.5, 0.2481], ["H", 0.5, 0.8333, 0.2481], ["H", 0.6667, 0.6667, 0.2481], ["H", 0.6667, 0.1667, 0.2481], ["H", 0.8333, 0.5, 0.2481], ["H", 0.0, 0.8333, 0.2481], ["H", 1.0, 0.3333, 0.2481], ["O", 0.9771, 0.1375, 0.8849], ["Ca", 0.6083, 0.0615, 0.7937], ["O", 0.1532, 0.6635, 0.6677], ["Al", 0.217, 0.5715, 0.8916], ["Al", 0.4973, 0.3398, 0.6884], ["O", 0.5466, 0.8665, 0.901], ["O", 0.3233, 0.6789, 0.8212], ["O", 0.3225, 0.6566, 0.7637], ["O", 0.1808, 0.2151, 0.9155], ["N", 0.0809, 0.9068, 0.9088], ["Ca", 0.8693, 0.2061, 0.9149], ["Al", 0.5194, 0.1757, 0.6263], ["O", 0.9764, 0.4298, 0.6996], ["O", 0.6601, 0.3236, 0.6121], ["Al", 0.5721, 0.8274, 0.6859], ["Al", 0.5456, 0.1526, 0.7399], ["Al", 0.4829, 0.9797, 0.8988], ["O", 0.0651, 0.036, 0.7298], ["Al", 0.9985, 0.9334, 0.6981], ["O", 0.3327, 0.6064, 0.921], ["O", 0.5182, 0.2194, 0.7696], ["O", 0.3316, 0.8905, 0.9209], ["O", 0.596, 0.8338, 0.7901], ["O", 0.8987, 0.2108, 0.6172], ["Al", 0.9105, 0.7687, 0.8068], ["Al", 0.1781, 0.4988, 0.9445], ["Al", 0.6821, 0.0318, 0.7295], ["N", 0.5186, 0.9785, 0.7483], ["O", 0.3449, 0.2187, 0.9642], ["O", 0.6791, 0.4715, 0.6815], ["Al", 0.7422, 0.6497, 0.6875], ["Al", 0.8992, 0.3816, 0.7317], ["Ca", 0.1828, 0.0836, 0.6489], ["O", 0.195, 0.3204, 0.6127], ["Al", 0.4323, 0.6829, 0.7939], ["Al", 0.9937, 0.3031, 0.7877], ["O", 0.1609, 0.8451, 0.9648], ["Al", 0.683, 0.6699, 0.9484], ["O", 0.3031, 0.389, 0.7599], ["O", 0.9624, 0.1288, 0.7828], ["O", 0.9602, 0.0142, 0.6721], ["Al", 0.3536, 0.1038, 0.7851], ["Ca", 0.4023, 0.1858, 0.8487], ["O", 0.5133, 0.0149, 0.6152], ["Al", 0.3166, 0.8461, 0.9544], ["O", 0.3574, 0.1506, 0.6155], ["O", 0.2229, 0.7742, 0.7223], ["Al", 0.0639, 0.3545, 0.6279], ["O", 0.1439, 0.8078, 0.6182], ["O", 0.3088, 0.6906, 0.9654], ["O", 0.0388, 0.3873, 0.7539], ["O", 0.6236, 0.1307, 0.9144], ["O", 0.9649, 0.6514, 0.7939], ["O", 0.4679, 0.4328, 0.714], ["O", 0.8475, 0.3227, 0.7953], ["Al", 0.2548, 0.5068, 0.8331], ["O", 0.2995, 0.2086, 0.8036], ["Ca", 0.5468, 0.4336, 0.7563], ["O", 0.7512, 0.7033, 0.8236], ["Al", 0.8863, 0.7946, 0.6245], ["Al", 0.9501, 0.0149, 0.7569], ["O", 0.8528, 0.4926, 0.7488], ["Al", 0.0925, 0.0624, 0.8928], ["O", 0.3618, 0.9804, 0.8735], ["Al", 0.1904, 0.2036, 0.9502], ["O", 0.7874, 0.1544, 0.9606], ["O", 0.7752, 0.7208, 0.6534], ["O", 0.678, 0.4691, 0.7942], ["Al", 0.1508, 0.2988, 0.8854], ["O", 0.6222, 0.2856, 0.9631], ["Al", 0.626, 0.1369, 0.9501], ["N", 0.5745, 0.8265, 0.6493], ["O", 0.4003, 0.0245, 0.8114], ["O", 0.5731, 0.5042, 0.9648], ["O", 0.1839, 0.3527, 0.9628], ["O", 0.445, 0.5291, 0.8064], ["Ca", 0.4981, 0.4925, 0.8849], ["O", 0.0039, 0.971, 0.6163], ["Al", 0.4696, 0.5931, 0.7173], ["O", 0.8855, 0.7564, 0.7082], ["O", 0.033, 0.4973, 0.6164], ["Ca", 0.0102, 0.7323, 0.7463], ["Al", 0.4465, 0.8641, 0.6364], ["Al", 0.6155, 0.5327, 0.8202], ["Al", 0.2513, 0.052, 0.7223], ["Al", 0.2091, 0.8597, 0.8944], ["N", 0.4531, 0.164, 0.7092], ["O", 0.7396, 0.2144, 0.7336], ["O", 0.3249, 0.713, 0.617], ["O", 0.3764, 0.3124, 0.6612], ["O", 0.8566, 0.6355, 0.6119], ["O", 0.6154, 0.7797, 0.9604], ["Al", 0.3763, 0.8025, 0.7394], ["Al", 0.2226, 0.8223, 0.6873], ["O", 0.48, 0.99, 0.9661], ["O", 0.5407, 0.4163, 0.847], ["N", 0.1456, 0.3634, 0.8108], ["O", 0.4622, 0.76, 0.7139], ["O", 0.3901, 0.9144, 0.6681], ["Al", 0.8344, 0.4741, 0.7857], ["Al", 0.6161, 0.6991, 0.6361], ["O", 0.0618, 0.899, 0.8229], ["O", 0.0526, 0.0313, 0.9617], ["O", 0.0894, 0.4131, 0.9109], ["O", 0.644, 0.0139, 0.6934], ["Al", 0.2939, 0.3595, 0.7947], ["Al", 0.5183, 0.0764, 0.6842], ["Al", 0.2217, 0.4793, 0.7481], ["O", 0.2526, 0.0059, 0.757], ["O", 0.7362, 0.8123, 0.6105], ["Al", 0.1557, 0.6654, 0.6308], ["O", 0.035, 0.496, 0.9611], ["O", 0.6209, 0.6642, 0.9158], ["O", 0.6049, 0.6851, 0.6914], ["Al", 0.6955, 0.8037, 0.7652], ["O", 0.5868, 0.205, 0.6595], ["O", 0.4908, 0.3395, 0.9129], ["Al", 0.0344, 0.872, 0.9453], ["Al", 0.1461, 0.5034, 0.6866], ["Ca", 0.8167, 0.0175, 0.6434], ["O", 0.2002, 0.1688, 0.8653], ["Ca", 0.7945, 0.4425, 0.6465], ["Al", 0.5165, 0.7389, 0.9241], ["Ca", 0.0717, 0.1046, 0.8249], ["O", 0.4854, 0.5367, 0.6207], ["O", 0.1719, 0.6955, 0.8809], ["O", 0.5777, 0.6504, 0.7489], ["O", 0.2662, 0.5161, 0.7133], ["Al", 0.5089, 0.3377, 0.9468], ["Ca", 0.2234, 0.8213, 0.8291], ["N", 0.2621, 0.4697, 0.8686], ["N", 0.1705, 0.9531, 0.69], ["Al", 0.3238, 0.4104, 0.6411], ["N", 0.1821, 0.4309, 0.6567], ["O", 0.8754, 0.8418, 0.7736], ["O", 0.7783, 0.9569, 0.7419], ["O", 0.8603, 0.7367, 0.96]]}, "structure_after_r2scan": {"lattice_angstrom": [[9.567, 5.524, 0.0], [-9.567, 5.524, 0.0], [0.0, 0.0, 48.558]], "sites_fractional": [["Ga", 0.0007, 0.497, 0.576], ["Ga", 0.1659, 0.8335, 0.58], ["Ga", 0.0028, 0.9957, 0.5786], ["Ga", 0.1723, 0.3278, 0.5744], ["Ga", 0.3299, 0.6665, 0.5785], ["Ga", 0.338, 0.1624, 0.5777], ["Ga", 0.4957, 0.5, 0.5802], ["Ga", 0.6768, 0.8312, 0.5768], ["Ga", 0.5028, 0.9968, 0.5763], ["Ga", 0.6697, 0.3361, 0.577], ["Ga", 0.8417, 0.6648, 0.5792], ["Ga", 0.839, 0.169, 0.5792], ["N", 0.1661, 0.6668, 0.5645], ["N", 0.335, 0.9943, 0.5643], ["N", 0.1707, 0.1598, 0.564], ["N", 0.3349, 0.5032, 0.5647], ["N", 0.5043, 0.8287, 0.5658], ["N", 0.5, 0.3366, 0.5653], ["N", 0.6678, 0.6589, 0.5655], ["N", 0.8381, 0.0028, 0.565], ["N", 0.6706, 0.1659, 0.5649], ["N", 0.8361, 0.498, 0.5641], ["N", 0.0032, 0.8318, 0.5639], ["N", 0.0039, 0.3316, 0.564], ["Ga", 0.1667, 0.6678, 0.5246], ["Ga", 0.3324, 0.9985, 0.5245], ["Ga", 0.1668, 0.1642, 0.5242], ["Ga", 0.3346, 0.5015, 0.5244], ["Ga", 0.5005, 0.8323, 0.5247], ["Ga", 0.4996, 0.3344, 0.5249], ["Ga", 0.6668, 0.6644, 0.5251], ["Ga", 0.8347, 0.0012, 0.5247], ["Ga", 0.6678, 0.1667, 0.5246], ["Ga", 0.8337, 0.5006, 0.5242], ["Ga", 0.0008, 0.8331, 0.5246], ["Ga", 0.9998, 0.3329, 0.524], ["N", 0.0, 0.5, 0.5111], ["N", 0.1667, 0.8333, 0.5111], ["N", 0.0, 0.0, 0.5111], ["N", 0.1667, 0.3333, 0.5111], ["N", 0.3333, 0.6667, 0.5111], ["N", 0.3333, 0.1667, 0.5111], ["N", 0.5, 0.5, 0.5111], ["N", 0.6667, 0.8333, 0.5111], ["N", 0.5, 0.0, 0.5111], ["N", 0.6667, 0.3333, 0.5111], ["N", 0.8333, 0.6667, 0.5111], ["N", 0.8333, 0.1667, 0.5111], ["Ga", 0.0, 0.5, 0.4708], ["Ga", 0.1667, 0.8333, 0.4708], ["Ga", 0.0, 0.0, 0.4708], ["Ga", 0.1667, 0.3333, 0.4708], ["Ga", 0.3333, 0.6667, 0.4708], ["Ga", 0.3333, 0.1667, 0.4708], ["Ga", 0.5, 0.5, 0.4708], ["Ga", 0.6667, 0.8333, 0.4708], ["Ga", 0.5, 0.0, 0.4708], ["Ga", 0.6667, 0.3333, 0.4708], ["Ga", 0.8333, 0.6667, 0.4708], ["Ga", 0.8333, 0.1667, 0.4708], ["N", 0.1667, 0.6667, 0.4577], ["N", 0.3333, 1.0, 0.4577], ["N", 0.1667, 0.1667, 0.4577], ["N", 0.3333, 0.5, 0.4577], ["N", 0.5, 0.8333, 0.4577], ["N", 0.5, 0.3333, 0.4577], ["N", 0.6667, 0.6667, 0.4577], ["N", 0.8333, 1.0, 0.4577], ["N", 0.6667, 0.1667, 0.4577], ["N", 0.8333, 0.5, 0.4577], ["N", 0.0, 0.8333, 0.4577], ["N", 1.0, 0.3333, 0.4577], ["Ga", 0.1667, 0.6667, 0.4174], ["Ga", 0.3333, 1.0, 0.4174], ["Ga", 0.1667, 0.1667, 0.4174], ["Ga", 0.3333, 0.5, 0.4174], ["Ga", 0.5, 0.8333, 0.4174], ["Ga", 0.5, 0.3333, 0.4174], ["Ga", 0.6667, 0.6667, 0.4174], ["Ga", 0.8333, 1.0, 0.4174], ["Ga", 0.6667, 0.1667, 0.4174], ["Ga", 0.8333, 0.5, 0.4174], ["Ga", 0.0, 0.8333, 0.4174], ["Ga", 1.0, 0.3333, 0.4174], ["N", 0.0, 0.5, 0.4042], ["N", 0.1667, 0.8333, 0.4042], ["N", 0.0, 0.0, 0.4042], ["N", 0.1667, 0.3333, 0.4042], ["N", 0.3333, 0.6667, 0.4042], ["N", 0.3333, 0.1667, 0.4042], ["N", 0.5, 0.5, 0.4042], ["N", 0.6667, 0.8333, 0.4042], ["N", 0.5, 0.0, 0.4042], ["N", 0.6667, 0.3333, 0.4042], ["N", 0.8333, 0.6667, 0.4042], ["N", 0.8333, 0.1667, 0.4042], ["Ga", 0.0, 0.5, 0.3639], ["Ga", 0.1667, 0.8333, 0.3639], ["Ga", 0.0, 0.0, 0.3639], ["Ga", 0.1667, 0.3333, 0.3639], ["Ga", 0.3333, 0.6667, 0.3639], ["Ga", 0.3333, 0.1667, 0.3639], ["Ga", 0.5, 0.5, 0.3639], ["Ga", 0.6667, 0.8333, 0.3639], ["Ga", 0.5, 0.0, 0.3639], ["Ga", 0.6667, 0.3333, 0.3639], ["Ga", 0.8333, 0.6667, 0.3639], ["Ga", 0.8333, 0.1667, 0.3639], ["N", 0.1667, 0.6667, 0.3507], ["N", 0.3333, 1.0, 0.3507], ["N", 0.1667, 0.1667, 0.3507], ["N", 0.3333, 0.5, 0.3507], ["N", 0.5, 0.8333, 0.3507], ["N", 0.5, 0.3333, 0.3507], ["N", 0.6667, 0.6667, 0.3507], ["N", 0.8333, 1.0, 0.3507], ["N", 0.6667, 0.1667, 0.3507], ["N", 0.8333, 0.5, 0.3507], ["N", 0.0, 0.8333, 0.3507], ["N", 1.0, 0.3333, 0.3507], ["H", 0.3333, 1.0, 0.3297], ["H", 0.1667, 0.1667, 0.3297], ["H", 0.3333, 0.5, 0.3297], ["H", 0.5, 0.8333, 0.3297], ["H", 0.6667, 0.6667, 0.3297], ["H", 0.6667, 0.1667, 0.3297], ["H", 0.8333, 0.5, 0.3297], ["H", 0.0, 0.8333, 0.3297], ["H", 1.0, 0.3333, 0.3297], ["Ga", 0.0035, 0.502, 0.9976], ["Ga", 0.1579, 0.8325, 0.0034], ["Ga", 0.9998, 0.0038, 0.0], ["Ga", 0.1626, 0.3366, 0.0006], ["Ga", 0.3358, 0.6755, 0.9994], ["Ga", 0.3315, 0.1709, 0.0015], ["Ga", 0.5041, 0.5025, 0.0015], ["Ga", 0.6604, 0.8339, 0.999], ["Ga", 0.4964, 0.0028, 0.0036], ["Ga", 0.6626, 0.3341, 0.9997], ["Ga", 0.8322, 0.6727, 0.9986], ["Ga", 0.8258, 0.1674, 0.9968], ["N", 0.1664, 0.6684, 0.0137], ["N", 0.3267, 0.0022, 0.0144], ["N", 0.1641, 0.1705, 0.0137], ["N", 0.3343, 0.5051, 0.0116], ["N", 0.4999, 0.8376, 0.0145], ["N", 0.4991, 0.3343, 0.0145], ["N", 0.6684, 0.6711, 0.0138], ["N", 0.8308, 0.0026, 0.011], ["N", 0.6654, 0.1705, 0.0137], ["N", 0.8337, 0.504, 0.0103], ["N", 0.9936, 0.8357, 0.0139], ["N", 0.9933, 0.331, 0.0125], ["Ga", 0.1667, 0.6659, 0.0535], ["Ga", 0.3325, 0.0006, 0.0543], ["Ga", 0.1661, 0.1671, 0.0537], ["Ga", 0.3335, 0.501, 0.053], ["Ga", 0.5003, 0.8332, 0.054], ["Ga", 0.5004, 0.3333, 0.0541], ["Ga", 0.6678, 0.6679, 0.0535], ["Ga", 0.8326, 0.0008, 0.0523], ["Ga", 0.6678, 0.1679, 0.0536], ["Ga", 0.8339, 0.501, 0.0522], ["Ga", 0.9982, 0.8334, 0.0539], ["Ga", 0.9981, 0.3325, 0.0527], ["N", 0.0, 0.5, 0.0667], ["N", 0.1667, 0.8333, 0.0667], ["N", 0.0, 0.0, 0.0667], ["N", 0.1667, 0.3333, 0.0667], ["N", 0.3333, 0.6667, 0.0667], ["N", 0.3333, 0.1667, 0.0667], ["N", 0.5, 0.5, 0.0667], ["N", 0.6667, 0.8333, 0.0667], ["N", 0.5, 0.0, 0.0667], ["N", 0.6667, 0.3333, 0.0667], ["N", 0.8333, 0.6667, 0.0667], ["N", 0.8333, 0.1667, 0.0667], ["Ga", 0.0, 0.5, 0.107], ["Ga", 0.1667, 0.8333, 0.107], ["Ga", 0.0, 0.0, 0.107], ["Ga", 0.1667, 0.3333, 0.107], ["Ga", 0.3333, 0.6667, 0.107], ["Ga", 0.3333, 0.1667, 0.107], ["Ga", 0.5, 0.5, 0.107], ["Ga", 0.6667, 0.8333, 0.107], ["Ga", 0.5, 0.0, 0.107], ["Ga", 0.6667, 0.3333, 0.107], ["Ga", 0.8333, 0.6667, 0.107], ["Ga", 0.8333, 0.1667, 0.107], ["N", 0.1667, 0.6667, 0.1202], ["N", 0.3333, 1.0, 0.1202], ["N", 0.1667, 0.1667, 0.1202], ["N", 0.3333, 0.5, 0.1202], ["N", 0.5, 0.8333, 0.1202], ["N", 0.5, 0.3333, 0.1202], ["N", 0.6667, 0.6667, 0.1202], ["N", 0.8333, 1.0, 0.1202], ["N", 0.6667, 0.1667, 0.1202], ["N", 0.8333, 0.5, 0.1202], ["N", 0.0, 0.8333, 0.1202], ["N", 1.0, 0.3333, 0.1202], ["Ga", 0.1667, 0.6667, 0.1605], ["Ga", 0.3333, 1.0, 0.1605], ["Ga", 0.1667, 0.1667, 0.1605], ["Ga", 0.3333, 0.5, 0.1605], ["Ga", 0.5, 0.8333, 0.1605], ["Ga", 0.5, 0.3333, 0.1605], ["Ga", 0.6667, 0.6667, 0.1605], ["Ga", 0.8333, 1.0, 0.1605], ["Ga", 0.6667, 0.1667, 0.1605], ["Ga", 0.8333, 0.5, 0.1605], ["Ga", 0.0, 0.8333, 0.1605], ["Ga", 1.0, 0.3333, 0.1605], ["N", 0.0, 0.5, 0.1736], ["N", 0.1667, 0.8333, 0.1736], ["N", 0.0, 0.0, 0.1736], ["N", 0.1667, 0.3333, 0.1736], ["N", 0.3333, 0.6667, 0.1736], ["N", 0.3333, 0.1667, 0.1736], ["N", 0.5, 0.5, 0.1736], ["N", 0.6667, 0.8333, 0.1736], ["N", 0.5, 0.0, 0.1736], ["N", 0.6667, 0.3333, 0.1736], ["N", 0.8333, 0.6667, 0.1736], ["N", 0.8333, 0.1667, 0.1736], ["Ga", 0.0, 0.5, 0.2139], ["Ga", 0.1667, 0.8333, 0.2139], ["Ga", 0.0, 0.0, 0.2139], ["Ga", 0.1667, 0.3333, 0.2139], ["Ga", 0.3333, 0.6667, 0.2139], ["Ga", 0.3333, 0.1667, 0.2139], ["Ga", 0.5, 0.5, 0.2139], ["Ga", 0.6667, 0.8333, 0.2139], ["Ga", 0.5, 0.0, 0.2139], ["Ga", 0.6667, 0.3333, 0.2139], ["Ga", 0.8333, 0.6667, 0.2139], ["Ga", 0.8333, 0.1667, 0.2139], ["N", 0.1667, 0.6667, 0.2271], ["N", 0.3333, 1.0, 0.2271], ["N", 0.1667, 0.1667, 0.2271], ["N", 0.3333, 0.5, 0.2271], ["N", 0.5, 0.8333, 0.2271], ["N", 0.5, 0.3333, 0.2271], ["N", 0.6667, 0.6667, 0.2271], ["N", 0.8333, 1.0, 0.2271], ["N", 0.6667, 0.1667, 0.2271], ["N", 0.8333, 0.5, 0.2271], ["N", 0.0, 0.8333, 0.2271], ["N", 1.0, 0.3333, 0.2271], ["H", 0.3333, 1.0, 0.2481], ["H", 0.1667, 0.1667, 0.2481], ["H", 0.3333, 0.5, 0.2481], ["H", 0.5, 0.8333, 0.2481], ["H", 0.6667, 0.6667, 0.2481], ["H", 0.6667, 0.1667, 0.2481], ["H", 0.8333, 0.5, 0.2481], ["H", 0.0, 0.8333, 0.2481], ["H", 1.0, 0.3333, 0.2481], ["O", 0.9408, 0.1007, 0.881], ["Ca", 0.5505, 0.0293, 0.7933], ["O", 0.117, 0.6424, 0.6666], ["Al", 0.1706, 0.5391, 0.8914], ["Al", 0.4473, 0.3147, 0.6901], ["O", 0.501, 0.8423, 0.906], ["O", 0.2724, 0.6514, 0.8207], ["O", 0.2724, 0.6324, 0.7635], ["O", 0.1406, 0.1874, 0.9143], ["N", 0.0499, 0.8826, 0.9079], ["Ca", 0.8276, 0.1531, 0.9116], ["Al", 0.5233, 0.1683, 0.6263], ["O", 0.9272, 0.4054, 0.6975], ["O", 0.6639, 0.323, 0.6142], ["Al", 0.5307, 0.7986, 0.687], ["Al", 0.497, 0.1294, 0.7391], ["Al", 0.4546, 0.9667, 0.8991], ["O", 0.0031, 0.0043, 0.7249], ["Al", 0.9495, 0.8919, 0.6943], ["O", 0.2767, 0.5662, 0.922], ["O", 0.4617, 0.1922, 0.7684], ["O", 0.3049, 0.8969, 0.921], ["O", 0.5458, 0.8099, 0.7906], ["O", 0.8758, 0.197, 0.6173], ["Al", 0.8608, 0.7419, 0.806], ["Al", 0.1245, 0.4413, 0.9412], ["Al", 0.634, 0.0065, 0.7302], ["N", 0.4685, 0.9551, 0.7475], ["O", 0.3326, 0.2114, 0.9639], ["O", 0.6306, 0.4342, 0.6853], ["Al", 0.6903, 0.6139, 0.6874], ["Al", 0.8509, 0.357, 0.7305], ["Ca", 0.1821, 0.0488, 0.6443], ["O", 0.1731, 0.3125, 0.6119], ["Al", 0.383, 0.656, 0.7935], ["Al", 0.943, 0.2739, 0.787], ["O", 0.1478, 0.8323, 0.965], ["Al", 0.6645, 0.6671, 0.9484], ["O", 0.2502, 0.3632, 0.7601], ["O", 0.922, 0.1038, 0.7808], ["O", 0.8845, 0.9221, 0.6636], ["Al", 0.2965, 0.0755, 0.7835], ["Ca", 0.364, 0.1623, 0.8462], ["O", 0.5098, 0.0033, 0.6153], ["Al", 0.3127, 0.8565, 0.9539], ["O", 0.3651, 0.1489, 0.6146], ["O", 0.1773, 0.7536, 0.7215], ["Al", 0.0401, 0.3417, 0.6271], ["O", 0.1719, 0.8228, 0.6183], ["O", 0.3534, 0.7263, 0.9624], ["O", 0.9874, 0.3603, 0.753], ["O", 0.6026, 0.1187, 0.9132], ["O", 0.9154, 0.6236, 0.7937], ["O", 0.4131, 0.4064, 0.7148], ["O", 0.7957, 0.2925, 0.7945], ["Al", 0.2087, 0.4808, 0.8328], ["O", 0.2484, 0.1813, 0.8031], ["Ca", 0.4894, 0.4061, 0.7572], ["O", 0.6992, 0.6781, 0.8217], ["Al", 0.8594, 0.8108, 0.6321], ["Al", 0.9027, 0.9867, 0.7548], ["O", 0.8063, 0.467, 0.7483], ["Al", 0.059, 0.0334, 0.8914], ["O", 0.3346, 0.9595, 0.8723], ["Al", 0.1745, 0.1827, 0.9484], ["O", 0.7763, 0.1528, 0.9597], ["O", 0.7114, 0.6599, 0.6521], ["O", 0.6277, 0.4398, 0.7939], ["Al", 0.1137, 0.2673, 0.8827], ["O", 0.619, 0.2929, 0.962], ["Al", 0.6173, 0.1421, 0.9488], ["N", 0.5323, 0.8005, 0.6507], ["O", 0.3419, 0.9914, 0.809], ["O", 0.5595, 0.5005, 0.9653], ["O", 0.1536, 0.322, 0.962], ["O", 0.3921, 0.5001, 0.8066], ["Ca", 0.4609, 0.4765, 0.8856], ["O", 0.998, 0.9689, 0.6155], ["Al", 0.421, 0.5695, 0.7186], ["O", 0.843, 0.7183, 0.7061], ["O", 0.0181, 0.4888, 0.615], ["Ca", 0.96, 0.704, 0.7454], ["Al", 0.4138, 0.8478, 0.636], ["Al", 0.5661, 0.5058, 0.8198], ["Al", 0.2006, 0.0247, 0.7199], ["Al", 0.1818, 0.8408, 0.8939], ["N", 0.406, 0.1369, 0.7076], ["O", 0.6901, 0.1899, 0.7324], ["O", 0.3049, 0.6909, 0.6165], ["O", 0.3416, 0.2877, 0.6605], ["O", 0.8781, 0.6743, 0.6157], ["O", 0.6244, 0.7886, 0.9628], ["Al", 0.3277, 0.7776, 0.739], ["Al", 0.1845, 0.8008, 0.6863], ["O", 0.4696, 0.0055, 0.9659], ["O", 0.4972, 0.394, 0.8474], ["N", 0.0928, 0.3364, 0.811], ["O", 0.4138, 0.7347, 0.7138], ["O", 0.3535, 0.9004, 0.6672], ["Al", 0.7849, 0.4458, 0.7852], ["Al", 0.58, 0.6808, 0.6357], ["O", 0.0106, 0.8714, 0.8224], ["O", 0.0418, 0.0146, 0.9618], ["O", 0.0356, 0.3694, 0.909], ["O", 0.6075, 0.9867, 0.6937], ["Al", 0.2392, 0.3303, 0.7947], ["Al", 0.4855, 0.0554, 0.6842], ["Al", 0.1704, 0.4546, 0.7483], ["O", 0.1915, 0.9846, 0.7551], ["O", 0.712, 0.8173, 0.6138], ["Al", 0.1351, 0.6554, 0.6297], ["O", 0.0406, 0.5018, 0.9618], ["O", 0.5658, 0.6421, 0.9194], ["O", 0.5651, 0.6614, 0.6944], ["Al", 0.6472, 0.7786, 0.7664], ["O", 0.5828, 0.1788, 0.6597], ["O", 0.4634, 0.3283, 0.9135], ["Al", 0.0174, 0.8541, 0.9449], ["Al", 0.1036, 0.4788, 0.686], ["Ca", 0.7559, 0.0161, 0.647], ["O", 0.1683, 0.1443, 0.8643], ["Ca", 0.7735, 0.4231, 0.6544], ["Al", 0.4564, 0.7113, 0.9299], ["Ca", 0.0216, 0.0765, 0.8251], ["O", 0.4549, 0.5199, 0.6197], ["O", 0.1372, 0.6722, 0.8823], ["O", 0.5244, 0.6244, 0.7508], ["O", 0.2166, 0.4925, 0.7138], ["Al", 0.4958, 0.3364, 0.947], ["Ca", 0.1679, 0.7897, 0.8269], ["N", 0.2211, 0.4429, 0.8681], ["N", 0.1268, 0.9276, 0.6876], ["Al", 0.2922, 0.3904, 0.6411], ["N", 0.148, 0.4065, 0.6573], ["O", 0.8286, 0.8151, 0.7725], ["O", 0.7265, 0.9289, 0.7426], ["O", 0.8445, 0.7214, 0.9592]]}, "definitions": "The barrier for holes is the channel's valence edge less the insulator's, and that for electrons is the insulator's conduction edge less the channel's. By our own rule, the glass's valence edge passes over one filled level for every 20 anions, which in oxides usually puts it 0.2 to 0.7 eV under the highest, and with nitrogen can put it further. Its conduction edge passes over up to as many empty levels that are spread over fewer than ten atoms.", "run_times": ["r²SCAN and HSE06 on the channel's crystal (4 atoms): 11 s on 16 vCPUs (Intel Xeon).", "melt, quench and vibrations of the glass with PET-MAD, 6 runs (126 atoms): 2,311 to 3,061 s each on 4 vCPUs (AMD EPYC).", "r²SCAN relaxation of the glass in the DFT code, 6 runs (126 atoms): 207 to 942 s each on 16 vCPUs (Intel Xeon).", "levels of the glass in the DFT code, once with HSE06 and twice with dielectric-dependent PBE0, 6 runs (126 atoms): 254 to 383 s each on 16 vCPUs (Intel Xeon).", "melt and quench of the insulator on the channel with PET-MAD, 10 runs (305 atoms): 667 to 3,592 s each on 16 vCPUs (AMD EPYC, Intel Xeon).", "r²SCAN relaxation of the stack in the DFT code, 10 runs (395 atoms): 414 to 1,340 s each on 16 vCPUs (Intel Xeon)."]}